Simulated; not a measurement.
{"formula": "La8FeGa2", "space_group": "C2/m", "property": "relaxed structure and formation energy", "method": {"name": "r²SCAN", "program": "dft", "known_error": "On magnetic metals in our tests, it missed measured formation enthalpies by 0.08 eV per atom and volumes by 2% on average. Its competing phases and elements may have used any of our builds. Put on one zero, their energies agreed within 0.13 meV per atom in nine of ten, but about one magnetic run in fifty ended in another state."}, "notes": ["A learned potential took the relaxation's first steps, and DFT finished it. No distortion of lower symmetry was looked for, except any that an order of spins or orbitals brings, so the crystal may be unstable against one.", "The hull is built from a list of measured and predicted phases of these elements, in the same method. Most of those were relaxed by a learned potential and then loosely by DFT, which in a few left the potential's cell as it was.", "In our tests the cohesive energies of 22 transition metals missed by 0.4 eV per atom on average, and a compound carries its elements' errors in proportion.", "The states at the Fermi level are averaged over about 0.1 eV.", "A label such as La1 counts that element's sites, in the structure's order.", "The formation energy is relative to double hcp La, ferromagnetic bcc Fe and α-Ga.", "Our list of phases has no other structure of this formula, so none was compared.", "r²SCAN puts the magnetic metals Cr, Fe and Co too low in energy beside many of their compounds, so one that has been made can seem unstable, most of all where that element is among its competing phases. In our tests, the formation energies of CoSb, Co₂P, Zr₂Co, HfCo₂, FeGe, FeSi and Cr₃Si lay about 0.1 to 0.2 eV per atom above measured ones, but those of Pt's alloys with Cr or Fe (CrPt₃, FePt, FePt₃ and Fe₃Pt) lay about as far below.", "r²SCAN can give a metal moments that are too large, or that the real one lacks, and can choose the wrong order."], "caution": "Some of these results are doubtful; see the notes after them.", "values": {"formation_energy_eV_per_atom": -0.197, "energy_above_hull_meV_per_atom": 80, "cohesive_energy_eV_per_atom": 4.0, "band_gap_eV": 0.0, "states_at_fermi_level_per_eV_per_atom": 0.8, "unenhanced_sommerfeld_coefficient_mJ_per_K2_per_mol_of_atoms": 1.9, "density_g_per_cm3": 6.54, "volume_Å3_per_atom": 30.17, "magnetic_order": "antiferromagnetic", "kind_of_order_is_decided_in_this_method": false, "net_moment_μB_per_formula_unit": 0.0, "dimensions_of_bonding": 3, "is_polar": false, "nearest_neighbours_Å": {"La–Fe": 3.01, "La–Ga": 3.17}, "neighbours": {"La1": "1 Fe at 3.12 Å, 2 Ga at 3.38 Å and 10 La at 3.42 to 4.04 Å", "La2": "1 Fe at 3.15 Å, 3 Ga (2 at 3.17 and 1 at 3.29 Å) and 7 La at 3.41 to 3.99 Å", "La3": "4 Ga (1 at 3.18, 2 at 3.33 and 1 at 3.89 Å) and 8 La at 3.41 to 3.91 Å", "La4": "2 Fe at 3.01 Å, 8 La at 3.14 to 4.04 Å and 1 Ga at 3.35 Å", "Fe": "8 La (4 at 3.01, 2 at 3.12 and 2 at 3.15 Å) [cube]", "Ga": "10 La (9 at 3.17 to 3.38 and 1 at 3.89 Å)"}, "lowest_mixture_of_other_formulas": [{"formula": "La3Ga", "space_group": "P2_1/c", "share_of_atoms": 0.727, "formation_energy_eV_per_atom": -0.38, "structure_is_from": "our own calculations"}, {"formula": "La", "share_of_atoms": 0.182}, {"formula": "Fe", "share_of_atoms": 0.091}], "energy_above_that_mixture_meV_per_atom": 80}, "structure": {"cell": {"a": 20.417, "b": 5.134, "c": 6.994, "beta": 115.13}, "sites": [["La", "4i", 0.0899, 0, 0.7332], ["La", "4i", 0.1587, 0, 0.3594], ["La", "4i", 0.2914, 0, 0.8706], ["La", "4i", 0.4829, 0, 0.759], ["Fe", "2a", 0, 0, 0], ["Ga", "4i", 0.3187, 0, 0.3531]], "relaxed_in": "r²SCAN", "before_relaxation": {"source": "a calculated one from the Alexandria database", "space_group": "C2/m", "cell": {"a": 18.591, "b": 5.436, "c": 6.828, "beta": 111.22}, "sites": [["La", "4i", 0.0872, 0, 0.7814], ["La", "4i", 0.1517, 0, 0.3729], ["La", "4i", 0.287, 0, 0.8394], ["La", "4i", 0.4928, 0, 0.7744], ["Fe", "2a", 0, 0, 0], ["Ga", "4i", 0.3268, 0, 0.3429]]}}, "notes_on_the_results": {"notes": ["The magnetic order is undecided, since the lowest states are too close to rank with confidence."]}, "run_times": {"relaxation_and_ground_state": ["The learned potential PET-OMat, first guess at the structure, which DFT may not use (11 atoms): 8 s on 4 vCPUs (Intel Xeon).", "r²SCAN single point, 2 runs (11 atoms): 20 s (144 k-points, light settings) and 30 s (36 k-points, spin-polarised) on 4 vCPUs (AMD EPYC).", "r²SCAN single point, 17 runs (spin-polarised): from 18 s (11 atoms, 144 k-points, light settings) to 88 s (22 atoms, 150 k-points) on 16 vCPUs (AMD EPYC), summing to 11 min.", "r²SCAN relaxation, 4 runs (spin-polarised): from 65 s (11 atoms, 120 k-points, 6 steps) to 2.8 min (11 atoms, 144 k-points, 18 steps) on 16 vCPUs (AMD EPYC), summing to 7.2 min.", "r²SCAN relaxation (22 atoms, 60 k-points, spin-polarised, 5 steps): 11 min on 32 vCPUs (AMD EPYC).", "r²SCAN single point, 2 runs (22 atoms, 140 k-points, spin-polarised): 11 to 12 min each on 16 vCPUs (AMD EPYC).", "r²SCAN single point with band energies (22 atoms, 140 k-points, bands at 136 k-points, spin-polarised): 2.5 min on 16 vCPUs (AMD EPYC).", "Together these used 18 vCPU-hours."]}}